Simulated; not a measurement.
{"formula": "C4H10N16O8", "space_group": "P-1", "property": "band gap under pressure", "method": {"name": "r²SCAN+rVV10, from cells of slightly less and more volume with the shape and atoms relaxed, at 0 K", "program": "dft", "known_error": "In our tests of r²SCAN on nine mostly stiff crystals without moments, the gap's dE/d ln V was on average 1.0 eV from the measured one and its dE/dP 7 meV per GPa, though a soft crystal's error per GPa can be many times that."}, "notes": ["Its molecules, chains or layers are only weakly bound to one another, so the modulus, and any slope per GPa, is rough.", "The remaining notes are on the crystal's structure and ground state.", "In a crystal of molecules, the gap in r²SCAN+rVV10 was typically 35 to 45% narrower than by G₀W₀ in our tests."], "values": {"gap_slope_with_pressure_meV_per_GPa": -105, "gap_slope_with_log_volume_eV": 2.04, "least_direct_gap_slope_with_log_volume_eV": 2.04, "hydrostatic_bulk_modulus_GPa": 19.4}, "structure": {"cell": {"a": 6.423, "b": 7.584, "c": 8.376, "alpha": 97.59, "beta": 106.58, "gamma": 111.45}, "sites": [["C", "2i", 0.0277, 0.0429, 0.0892], ["C", "2i", 0.231, 0.1723, 0.3667], ["H", "2i", 0.0616, 0.7885, 0.5936], ["H", "2i", 0.3992, 0.9235, 0.1595], ["H", "2i", 0.4073, 0.3309, 0.618], ["H", "2i", 0.439, 0.7693, 0.4745], ["H", "2i", 0.4758, 0.8466, 0.8524], ["O", "2i", 0.1068, 0.748, 0.3839], ["O", "2i", 0.2388, 0.5021, 0.6972], ["O", "2i", 0.2769, 0.473, 0.1675], ["O", "2i", 0.4153, 0.669, 0.0202], ["N", "2i", 0.0123, 0.169, 0.3235], ["N", "2i", 0.0809, 0.3698, 0.8918], ["N", "2i", 0.0789, 0.3841, 0.7325], ["N", "2i", 0.1163, 0.9119, 0.8491], ["N", "2i", 0.2442, 0.0905, 0.2184], ["N", "2i", 0.2713, 0.5136, 0.0292], ["N", "2i", 0.4027, 0.2346, 0.5196], ["N", "2i", 0.4482, 0.0668, 0.2172]], "relaxed_in": "r²SCAN+rVV10", "starting_structure": "a measured one from the Crystallography Open Database"}, "ground_state": {"method": "r²SCAN+rVV10", "program": "dft", "energy_above_hull_meV_per_atom": 557, "band_gap_eV": 2.29, "magnetic_order": "none"}, "notes_on_the_results": {"notes": ["With 2% less and more volume (steps of 0.02 in ln V), and the shape and atoms relaxed, the pressure changes by +0.42 and −0.36 GPa, which is a bulk modulus of 19.4 GPa. Each 1% of volume changes a by 0.36%, b by 0.33% and c by 0.38%, and the angles too.", "The r²SCAN+rVV10 gap changes by −40 meV when squeezed and by +41 meV when stretched, so dE/d ln V is 2.04 eV and dE/dP is −105.1 meV per GPa.", "The gap stays direct, so the least direct gap has nearly the same slope."]}, "run_times": {"this_property": ["r²SCAN+rVV10 relaxation in a fixed cell, 11 runs (38 atoms, 120 k-points): from 28 s (1 step) to 2.5 min (10 steps) on 16 vCPUs (Intel Xeon), summing to 15 min.", "r²SCAN+rVV10 single point with band energies, 3 runs (38 atoms, 36 k-points): from 13 s (bands at 82 k-points) to 21 s (bands at 73 k-points) on 16 vCPUs, summing to 53 s.", "Together these used 4.2 vCPU-hours."]}}